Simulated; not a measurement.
{"material": "amorphous La₀.₈Hf₀.₂O₁.₆ on Si", "family": "amorphous insulators on silicon, germanium and other cubic channels", "design": {"channel": "Si", "host": "La", "guest": "Hf", "share": 0.2, "nitrogen": 0}, "what": "one cell of amorphous La₀.₈Hf₀.₂O₁.₆", "formula": "Hf7La28O56", "method": "Quenched from the melt with the learned potential PET-MAD, which also gave the vibrations, and relaxed with its cell in r²SCAN (our DFT code). The gap with vibrations is from one snapshot, so its difference from the gap at rest is noisy. A gap is at Γ. It passes over one filled level for every 20 anions, and up to as many empty ones that are spread over fewer than ten atoms. The optical permittivity is from r²SCAN in VASP.", "check_against_measurements": {"summary": "This method failed its check, against internal photoemission from one group on 12 channels and photoemission from seven groups on silicon. Between channels, a change in the insulator's conduction edge over the channel's valence edge was 0.68 eV off (root mean square), where 0.5 was allowed and predicting no change gives 0.70. A change of insulator was 0.69 eV off for electrons, against 0.64, and 0.87 for holes, against 0.92. Without silica, both were about twice as far off as predicting no change. Against internal photoemission, the conduction edges of insulators other than silica lay 0.5 eV too low on silicon, on average, and 0.5 eV too high on germanium. Barriers for holes were 0.7 eV too high on average, and Al₂O₃'s and HfO₂'s on silicon 0.9 to 2.3 eV too high. Nine of the alloy channels weren't compared, SiGe among them. The channel's gap, which the barrier for electrons subtracts, is unchecked, as are the density, the permittivity and the bonds.", "properties": {}}, "caveats": ["By our own rule, a cell is partly crystallised if its cations' strongest Bragg peak is over half a perfect crystal's. Glassy ones have 0.15 to 0.4 of it, and some lie between.", "The hybrid's gaps of these glasses can miss those of real films by about 2 eV either way. Silica's is 9.9 eV against a measured 8.9 (Afanas'ev and Stesmans, 2000)."], "quench_ps": 14.1, "partly_crystallised": true, "density_g_cm3": 6.884, "optical_permittivity_zz": 4.321, "gap_ev": {"r2scan": 3.979, "hse06": 4.981, "dielectric_dependent_pbe0": 5.562, "dielectric_dependent_pbe0_with_vibrations": 5.652}, "cations": {"Hf": {"anions_around": 5.714, "median_bond_angstrom": 2.091}, "La": {"anions_around": 6.929, "median_bond_angstrom": 2.494}}, "largest_force_left_ev_angstrom": 0.053, "structure_from_learned_potential": {"lattice_angstrom": [[11.308, 0.0, 0.0], [0.0, 11.308, 0.0], [0.0, 0.0, 11.308]], "sites_fractional": [["La", 0.9458, 0.2684, 0.5815], ["O", 0.7625, 0.1339, 0.983], ["O", 0.0236, 0.7545, 0.4796], ["Hf", 0.628, 0.7943, 0.315], ["La", 0.5207, 0.5191, 0.8864], ["O", 0.6408, 0.9916, 0.2632], ["La", 0.6429, 0.7407, 0.6838], ["O", 0.1701, 0.3974, 0.8986], ["O", 0.0891, 0.8083, 0.7416], ["O", 0.139, 0.2294, 0.4999], ["O", 0.1698, 0.5148, 0.1297], ["La", 0.3698, 0.2699, 0.3989], ["O", 0.5623, 0.2051, 0.827], ["O", 0.4564, 0.8312, 0.3308], ["La", 0.2254, 0.8211, 0.4773], ["La", 0.3316, 0.6962, 0.1457], ["O", 0.3701, 0.5447, 0.2878], ["La", 0.9079, 0.786, 0.8774], ["Hf", 0.1828, 0.0121, 0.0247], ["O", 0.746, 0.6551, 0.9204], ["O", 0.012, 0.5971, 0.812], ["La", 0.4343, 0.0128, 0.2076], ["O", 0.6927, 0.4156, 0.9667], ["O", 0.5151, 0.73, 0.8527], ["O", 0.1604, 0.143, 0.7395], ["O", 0.7314, 0.8981, 0.9322], ["O", 0.2015, 0.7077, 0.3152], ["Hf", 0.6132, 0.7754, 0.0011], ["La", 0.8312, 0.4792, 0.7978], ["La", 0.1303, 0.482, 0.3371], ["La", 0.3092, 0.7609, 0.7741], ["La", 0.5051, 0.9685, 0.523], ["O", 0.7319, 0.4104, 0.2568], ["O", 0.9266, 0.596, 0.2803], ["La", 0.4013, 0.0742, 0.8074], ["O", 0.4105, 0.4622, 0.7086], ["O", 0.969, 0.4951, 0.5951], ["La", 0.9399, 0.2414, 0.9846], ["La", 0.7136, 0.2134, 0.3549], ["La", 0.2614, 0.3179, 0.0727], ["O", 0.4821, 0.8714, 0.0713], ["O", 0.9665, 0.354, 0.3767], ["O", 0.6272, 0.625, 0.3595], ["La", 0.2329, 0.3814, 0.6894], ["O", 0.8576, 0.7293, 0.6714], ["O", 0.4462, 0.3911, 0.0299], ["O", 0.0981, 0.9793, 0.5619], ["O", 0.863, 0.1774, 0.1905], ["La", 0.8934, 0.92, 0.5044], ["La", 0.0346, 0.1689, 0.3035], ["O", 0.5207, 0.4026, 0.4458], ["O", 0.2165, 0.9003, 0.1506], ["O", 0.2544, 0.6517, 0.9427], ["O", 0.268, 0.4341, 0.4925], ["O", 0.5041, 0.2273, 0.229], ["O", 0.1058, 0.1615, 0.0887], ["Hf", 0.0273, 0.6595, 0.6363], ["La", 0.5987, 0.2499, 0.0278], ["La", 0.5379, 0.4663, 0.2253], ["La", 0.8108, 0.5538, 0.1071], ["O", 0.9076, 0.9915, 0.7128], ["O", 0.5391, 0.6265, 0.0828], ["O", 0.8684, 0.2712, 0.785], ["O", 0.5739, 0.1556, 0.4983], ["O", 0.9458, 0.9435, 0.2863], ["O", 0.9443, 0.4461, 0.9958], ["O", 0.3395, 0.1094, 0.0218], ["O", 0.5729, 0.9659, 0.7185], ["O", 0.322, 0.0503, 0.4161], ["O", 0.0185, 0.9885, 0.9357], ["La", 0.8019, 0.9876, 0.1339], ["Hf", 0.0793, 0.9835, 0.7601], ["Hf", 0.2303, 0.1006, 0.5694], ["La", 0.417, 0.5749, 0.4927], ["O", 0.6515, 0.5288, 0.7037], ["O", 0.9886, 0.6891, 0.0412], ["O", 0.7245, 0.7776, 0.1593], ["O", 0.8776, 0.1208, 0.4575], ["O", 0.3239, 0.9553, 0.6467], ["O", 0.3647, 0.2137, 0.632], ["La", 0.5725, 0.3235, 0.6318], ["Hf", 0.1024, 0.5517, 0.9676], ["O", 0.2114, 0.6537, 0.6101], ["La", 0.8098, 0.5088, 0.4258], ["O", 0.4547, 0.7513, 0.5972], ["La", 0.0268, 0.7662, 0.2327], ["La", 0.7344, 0.0707, 0.7951], ["O", 0.2411, 0.9434, 0.8706], ["O", 0.2119, 0.3, 0.2692], ["O", 0.7573, 0.3354, 0.5312], ["O", 0.6879, 0.8478, 0.4743]]}, "structure_after_r2scan": {"lattice_angstrom": [[11.218, -0.117, 0.143], [-0.117, 11.677, 0.103], [0.143, 0.103, 11.116]], "sites_fractional": [["La", 0.9477, 0.2759, 0.5767], ["O", 0.7578, 0.1348, 0.9863], ["O", 0.0248, 0.7658, 0.4717], ["Hf", 0.6195, 0.7936, 0.3169], ["La", 0.5166, 0.5269, 0.8854], ["O", 0.6328, 0.9858, 0.2694], ["La", 0.6457, 0.7432, 0.6797], ["O", 0.1587, 0.3927, 0.8968], ["O", 0.0922, 0.8051, 0.7412], ["O", 0.1435, 0.2203, 0.5012], ["O", 0.1679, 0.5024, 0.1249], ["La", 0.3688, 0.2707, 0.3982], ["O", 0.5641, 0.1994, 0.8241], ["O", 0.4443, 0.8281, 0.3381], ["La", 0.2362, 0.8246, 0.457], ["La", 0.3311, 0.6952, 0.1421], ["O", 0.366, 0.5496, 0.2929], ["La", 0.9099, 0.7819, 0.8772], ["Hf", 0.1823, 0.012, 0.0284], ["O", 0.7439, 0.6578, 0.9204], ["O", 0.0151, 0.5952, 0.805], ["La", 0.4316, 0.0112, 0.2075], ["O", 0.6868, 0.4199, 0.9555], ["O", 0.5152, 0.7337, 0.8562], ["O", 0.1677, 0.1291, 0.746], ["O", 0.7349, 0.8979, 0.9353], ["O", 0.1919, 0.7035, 0.3022], ["Hf", 0.6154, 0.7753, 0.0028], ["La", 0.8302, 0.4828, 0.7918], ["La", 0.1285, 0.4813, 0.336], ["La", 0.3107, 0.7637, 0.7683], ["La", 0.5174, 0.9757, 0.5196], ["O", 0.7282, 0.4197, 0.2578], ["O", 0.922, 0.5951, 0.2864], ["La", 0.4044, 0.0688, 0.8069], ["O", 0.4077, 0.4557, 0.7129], ["O", 0.9677, 0.5071, 0.5812], ["La", 0.9378, 0.2512, 0.9861], ["La", 0.7189, 0.2259, 0.355], ["La", 0.2573, 0.3155, 0.067], ["O", 0.4849, 0.8634, 0.0803], ["O", 0.9666, 0.3461, 0.3725], ["O", 0.6193, 0.6294, 0.3675], ["La", 0.2322, 0.3646, 0.6928], ["O", 0.8612, 0.7294, 0.6669], ["O", 0.4436, 0.3951, 0.03], ["O", 0.1035, 0.9761, 0.5629], ["O", 0.8614, 0.1789, 0.1928], ["La", 0.8974, 0.9235, 0.5068], ["La", 0.0355, 0.1672, 0.3035], ["O", 0.5189, 0.4027, 0.4475], ["O", 0.22, 0.9132, 0.1634], ["O", 0.2589, 0.6447, 0.9381], ["O", 0.2593, 0.4316, 0.4986], ["O", 0.5078, 0.2282, 0.2287], ["O", 0.1031, 0.1592, 0.0822], ["Hf", 0.0307, 0.6644, 0.6274], ["La", 0.5951, 0.2555, 0.0232], ["La", 0.5309, 0.4681, 0.2266], ["La", 0.8106, 0.557, 0.1089], ["O", 0.91, 0.9793, 0.722], ["O", 0.5396, 0.6271, 0.0872], ["O", 0.8755, 0.2779, 0.7855], ["O", 0.5796, 0.1601, 0.5025], ["O", 0.9457, 0.9489, 0.2864], ["O", 0.9371, 0.4488, 0.9941], ["O", 0.3424, 0.1082, 0.0204], ["O", 0.5809, 0.966, 0.7171], ["O", 0.3288, 0.0545, 0.411], ["O", 0.02, 0.971, 0.9455], ["La", 0.8001, 0.9905, 0.1371], ["Hf", 0.0829, 0.9744, 0.7647], ["Hf", 0.234, 0.094, 0.5691], ["La", 0.4151, 0.5715, 0.503], ["O", 0.6526, 0.5365, 0.6935], ["O", 0.9931, 0.6811, 0.0417], ["O", 0.7272, 0.7795, 0.1642], ["O", 0.8766, 0.1232, 0.4675], ["O", 0.3315, 0.9554, 0.6421], ["O", 0.3663, 0.2112, 0.6316], ["La", 0.5702, 0.3217, 0.6368], ["Hf", 0.1019, 0.5487, 0.9644], ["O", 0.2151, 0.6656, 0.5944], ["La", 0.7957, 0.5172, 0.4347], ["O", 0.4572, 0.7483, 0.5995], ["La", 0.0157, 0.7679, 0.237], ["La", 0.739, 0.0681, 0.7976], ["O", 0.2447, 0.937, 0.8761], ["O", 0.213, 0.3001, 0.2674], ["O", 0.7581, 0.3413, 0.5363], ["O", 0.689, 0.8456, 0.4721]]}, "run_times": ["r²SCAN and HSE06 on the channel's crystal in our DFT code (8 atoms): 26 s on 16 vCPUs (Intel Xeon).", "melt, quench and vibrations of the glass with PET-MAD, 6 runs (91 atoms): 1,328 to 1,493 s each on 4 vCPUs (AMD EPYC).", "r²SCAN relaxation of the glass in our DFT code, 6 runs (91 atoms): 168 to 348 s each on 16 vCPUs (AMD EPYC, Intel Xeon).", "levels of the glass in our DFT code, once with HSE06 and twice with dielectric-dependent PBE0, 6 runs (91 atoms): 283 to 843 s each on 16 vCPUs (AMD EPYC, Intel Xeon).", "melt and quench of the insulator on the channel with PET-MAD, 10 runs (208 atoms): 910 to 2,336 s each on 16 vCPUs (AMD EPYC).", "r²SCAN relaxation of the stack in our DFT code, 10 runs (208 atoms): 133 to 487 s each on 16 vCPUs (AMD EPYC, Intel Xeon)."]}